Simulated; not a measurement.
{"formula": "RbCuC2", "space_group": "P4_2/mmc", "property": "Seebeck coefficient against doping and temperature", "of": {"carriers": "holes"}, "method": {"name": "Boltzmann equation at a constant relaxation time, on HSE06's bands with spin–orbit coupling, as our own script fitted them to its levels and r²SCAN's", "program": "The DFT code and BoltzTraP2 26.3.1", "known_error": "In our only tests with gaps over 1 eV in r²SCAN, on three oxides and TiCoSb, whose gaps reach 2.2 eV, it fell short of all 14 measured coefficients, typically by a third. Our checks add no k-points between the lines that a note describes, so a value can occasionally be off by several times what they show, above all where many bands cross near an edge, as in a supercell."}, "notes": ["Each mass is that of one parabolic band with as many holes and the same conductivity or Seebeck coefficient.", "While one sign of carrier conducts, the coefficient depends on how the relaxation time changes with energy, and not on its length. The second set of values has scattering in proportion to the density of states, which in doped crystals missed measurements by more, nearly always falling short, and sometimes had the wrong sign.", "Doping only moves the Fermi level in the static crystal's bands, which is crude at 10²¹ per cm³. Phonon drag and polarons are left out, and whether the crystal can be so doped or so heated isn't calculated.", "The remaining notes are on the crystal's structure and ground state.", "In an intermetallic compound, boride, carbide or silicide of a transition metal, the gap in r²SCAN can be too wide as well as too narrow."], "caution": "Some of these results are doubtful; see the notes after them.", "values": {"net_doping_per_cm3": [1e+18, 1e+19, 1e+20, 1e+21], "seebeck_coefficient_microvolt_per_K": {"300 K": [753, 555, 358, 168], "600 K": [818, 619, 421, 223], "900 K": [844, 646, 447, 247]}, "seebeck_coefficient_with_scattering_by_density_of_states_microvolt_per_K": {"300 K": [710, 512, 318, 148], "600 K": [809, 610, 413, 222], "900 K": [848, 650, 451, 255]}, "seebeck_coefficient_by_axis_microvolt_per_K": {"a": {"300 K": [753, 555, 358, 168], "600 K": [818, 620, 421, 223], "900 K": [844, 646, 447, 247]}, "c": {"300 K": [null, null, null, null], "600 K": [null, null, null, null], "900 K": [null, null, null, null]}}, "conductivity_over_relaxation_time_1e18_per_ohm_m_s": {"300 K": [0.019, 0.19, 1.9, 19], "600 K": [0.018, 0.18, 1.8, 18], "900 K": [0.017, 0.17, 1.7, 17]}, "conductivity_over_relaxation_time_by_axis_1e18_per_ohm_m_s": {"a": {"300 K": [0.028, 0.28, 2.8, 28], "600 K": [0.027, 0.27, 2.7, 27], "900 K": [0.026, 0.26, 2.6, 25]}, "c": {"300 K": [null, null, null, null], "600 K": [null, null, null, null], "900 K": [null, null, null, null]}}, "fermi_level_below_the_valence_band_top_eV": {"300 K": [-0.16, -0.1, -0.03, 0.04], "600 K": [-0.37, -0.25, -0.13, 0.0], "900 K": [-0.6, -0.42, -0.24, -0.05]}, "conductivity_mass_in_electron_masses": {"300 K": [1.5, 1.5, 1.5, 1.5], "600 K": [1.6, 1.6, 1.6, 1.6], "900 K": [1.6, 1.6, 1.6, 1.7]}, "seebeck_mass_in_electron_masses": {"300 K": [7.5, 7.5, 7.5, 7.2], "600 K": [6.2, 6.2, 6.1, 5.9], "900 K": [5.0, 5.0, 5.0, 4.8]}, "highest_power_factor_over_relaxation_time_1e10_W_per_m_K2_s": {"300 K": 53, "600 K": 89, "900 K": 100}, "doping_at_that_power_factor_per_cm3": {"300 K": 1e+21, "600 K": 1e+21, "900 K": 1e+21}, "seebeck_coefficient_at_that_power_factor_microvolt_per_K": {"300 K": 168, "600 K": 223, "900 K": 247}, "gap_of_these_bands_eV": 3.06}, "structure": {"cell": {"a": 4.892, "c": 8.334}, "sites": [["Rb", "2e", 0, 0, 0.25], ["Cu", "2b", 0.5, 0.5, 0], ["C", "4k", 0.1274, 0.5, 0.5]], "relaxed_in": "r²SCAN", "starting_structure": "a measured one from the Crystallography Open Database"}, "ground_state": {"method": "r²SCAN", "program": "dft", "energy_above_hull_meV_per_atom": 264, "magnetic_order": "none"}, "notes_on_the_results": {"notes": ["The bands are r²SCAN's, corrected by a fit to HSE06's own levels at 47 k-points. Near the edges the fit misses a point that is left out of it by about 6 meV, on average.", "The bands have a gap of 3.06 eV, against a gap of 1.98 eV in r²SCAN with spin–orbit coupling.", "Within 0.3 eV of their top, the valence bands have maxima at M (one valley, shared by 2 bands) and at M (one valley, 0.04 eV lower). Valleys with a barrier of under 15 meV between them count as one. Where two bands cross, the interpolation can make the crossing look like a valley.", "The sums count the calculated bands' states within 1.2 eV of the band edges, with BoltzTraP2's limit on the Fermi function's argument (fd._FD_XMAX) set to 60. For the second set, our script finds the mean squared velocity at each energy in bins of 0.005 meV, on up to eight randomly shifted k-meshes.", "BoltzTraP2 interpolated the bands from 305 k-points that symmetry leaves distinct, and misses further points near the edges by about 1 meV. The crystal's lattice planes lie up to 8.3 Å apart, so each k-point near a band edge was put on a line of 12 across the zone, at right angles to those planes. As a check, the sums were repeated with lines of half as many, and with a Fourier series that is smoother from one line to the next, each time with other random shifts. That changes the given tables of Seebeck coefficients and conductivities by 4% or less, with a coefficient's size taken as at least 86 μV/K and at most 500. Any that it changes by over 5%, or doesn't give, is null, as is an axis's coefficient wherever its conductivity is. So is any mass or power factor that rests on one, or itself changes by over 10%, or whose best doping isn't settled. The values along an axis are null wherever it conducts under 2% as well as the best, since the fit's errors of a few meV can exceed the bands' own dispersion along it.", "The values without an axis are for grains of all orientations side by side. It can conduct under 5% as well along c as it does at best, so the coefficient there is of little use.", "The highest power factor is sought among the dopings of 10¹⁷ to 10²¹ per cm³ that give the coefficient the carriers' own sign, and leave the Fermi level within 0.5 eV of the gap. At 300, 600 and 900 K it is still rising at one of those limits."]}, "run_times": {"this_property": ["r²SCAN+SOC single point with band energies, 4 runs (8 atoms, 75 k-points): from 9 s (bands at 19 k-points) to 38 s (bands at 155 k-points) on 16 vCPUs (Intel Xeon), summing to 72 s.", "r²SCAN+SOC single point with band energies (8 atoms, 75 k-points, bands at 10 k-points): 13 s on 4 vCPUs (Intel Xeon).", "Gaussian-process model of a hybrid's correction to the bands, 3 runs: 1 to 2 s each on 4 vCPUs (AMD EPYC), summing to 5 s.", "HSE06+SOC single point with band energies, 2 runs (8 atoms, 32 k-points, light settings): 55 s (bands at 16 k-points) and 1.8 min (bands at 21 k-points) on 16 vCPUs (Intel Xeon).", "r²SCAN+SOC single point with band energies (8 atoms, 75 k-points, bands at 119 k-points): 35 s on 16 vCPUs (Intel Xeon).", "BoltzTraP2, band interpolation and Boltzmann transport, 3 runs (8 atoms, 10 bands): from 20 s (219 irreducible k-points) to 26 s (305 irreducible k-points) on 4 vCPUs (AMD EPYC), summing to 68 s.", "BoltzTraP2, band interpolation and search for valleys (8 atoms, 10 bands, 192 irreducible k-points): 4 s on 4 vCPUs (AMD EPYC).", "Together these used 78 vCPU-minutes."]}}